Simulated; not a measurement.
{"formula": "NaSr2PuO6", "space_group": "P2_1/c", "property": "relaxed structure and formation energy", "method": {"name": "r²SCAN+U (U = 1 eV on Pu)", "program": "dft", "known_error": "On 18 oxides and halides of Np and Pu in our tests, each left out of the fit of its elements' energies, it missed measured formation enthalpies by 0.04 eV per atom on average, but, partly against estimated enthalpies, it put some halides 0.05 to 0.27 too low."}, "notes": ["A learned potential took the relaxation's first steps, and DFT finished it. No distortion of lower symmetry was looked for, except any that an order of spins or orbitals brings, so the crystal may be unstable against one.", "The values with spin–orbit coupling rest on a further run, with no atom moved and the spins started along c. All the others leave it out.", "The hull is built from a list of measured and predicted phases of these elements, in the same method. Most of those were relaxed by a learned potential and then loosely by DFT, which in a few left the potential's cell as it was.", "The energies of the metals with a U, and of O₂, F₂ and Cl₂, each have a shift that is fitted to measured formation enthalpies.", "The density takes Pu's mass number as 244.", "A label such as O1 counts that element's sites, in the structure's order.", "The formation energy is relative to bcc Na, fcc Sr (ferromagnetic in r²SCAN, unlike the real metal; the moments lower that metal by about 8 meV per Sr atom), Pu's fitted energy and O₂'s fitted energy.", "Our list of phases has no other structure of this formula, so none was compared.", "The moments on plutonium are the spins alone, without the orbital moment, which opposes the spin and is usually as large or larger. The real moments on plutonium, and their order, may be quite different, or they may vanish.", "Plutonium has no stable isotope, so this crystal is radioactive.", "The formation energy isn't corrected for spin–orbit coupling.", "In our tests on NpO₂ and PuO₂, the gap in r²SCAN+U was 0.9 to 1.4 eV too narrow (against the measured gaps in McCleskey et al., J. Appl. Phys. 113, 013515, 2013).", "With spin–orbit coupling a gap in r²SCAN+U is usually too narrow, so it needn't be nearer the real one than the gap without.", "r²SCAN+U can choose the wrong magnetic order, or give one to a crystal that really has none."], "caution": "Some of these results are doubtful; see the notes after them.", "structure": {"cell": {"a": 5.858, "b": 6.051, "c": 10.086, "beta": 124.8}, "sites": [["Na", "2a", 0, 0, 0], ["Sr", "4e", 0.2324, 0.0533, 0.7463], ["Pu", "2d", 0.5, 0, 0.5], ["O", "4e", 0.1792, 0.1818, 0.4561], ["O", "4e", 0.2626, 0.7283, 0.4401], ["O", "4e", 0.3712, 0.0411, 0.2713]], "relaxed_in": "r²SCAN+U (U = 1 eV on Pu)", "before_relaxation": {"source": "a calculated one from the Alexandria database", "space_group": "P2_1/c", "cell": {"a": 5.917, "b": 6.133, "c": 10.218, "beta": 124.62}, "sites": [["Na", "2a", 0, 0, 0], ["Sr", "4e", 0.2299, 0.054, 0.7449], ["Pu", "2d", 0.5, 0, 0.5], ["O", "4e", 0.1787, 0.1803, 0.455], ["O", "4e", 0.2601, 0.7306, 0.4346], ["O", "4e", 0.3797, 0.0471, 0.2741]]}}, "values": {"formation_energy_eV_per_atom": -2.779, "energy_above_hull_meV_per_atom": 0, "band_gap_eV": 2.3, "gap_is_direct": false, "least_direct_gap_eV": 2.46, "density_g_per_cm3": 6.09, "volume_Å3_per_atom": 14.68, "magnetic_order": "ferromagnetic", "kind_of_order_is_decided_in_this_method": false, "net_moment_μB_per_formula_unit": 1.0, "band_gap_with_spin_orbit_eV": 1.88, "dimensions_of_bonding": 3, "is_polar": false, "nearest_neighbours_Å": {"Pu–O": 1.99, "Na–O": 2.34, "Sr–O": 2.49}, "neighbours": {"Na": "6 O (2 at 2.34, 2 at 2.35 and 2 at 2.39 Å) [NaO₆ octahedron, angles 85 to 95°]", "Sr": "8 O at 2.49 to 3.03 Å [1 more O at 3.48 Å]", "Pu": "6 O (2 at 1.99, 2 at 2.00 and 2 at 2.01 Å) [PuO₆ octahedron]", "O1": "1 Pu at 2.00 Å, 1 Na at 2.35 Å and 3 Sr (1 at 2.53, 1 at 2.81 and 1 at 2.87 Å)", "O2": "1 Pu at 2.01 Å, 1 Na at 2.39 Å and 3 Sr (1 at 2.52, 1 at 2.73 and 1 at 3.03 Å)", "O3": "1 Pu at 1.99 Å, 1 Na at 2.34 Å and 2 Sr at 2.49 and 2.55 Å"}, "shortest_distances_of_other_pairs_Å": {"Na–Sr": 3.39, "Sr–Pu": 3.43}, "lowest_mixture_of_other_formulas": [{"formula": "Sr2PuO5", "space_group": "P2_1/c", "share_of_atoms": 0.64, "formation_energy_eV_per_atom": -3.068, "structure_is_by_analogy": true}, {"formula": "Na5PuO6", "space_group": "C2/m", "share_of_atoms": 0.24, "formation_energy_eV_per_atom": -2.155, "structure_is_by_analogy": true}, {"formula": "SrO2", "space_group": "C2/c", "share_of_atoms": 0.12, "formation_energy_eV_per_atom": -2.196, "structure_is_from": "OQMD"}], "energy_above_that_mixture_meV_per_atom": -35}, "notes_on_the_results": {"notes": ["The lowest orders that were compared lie within 1 meV per magnetic atom of each other, so in this method the crystal would order only below about 10 K, if at all, unless other pairs of spins couple more strongly.", "Through its 6 O, Na shares faces with 2 Sr, edges with 4 Sr, and corners with 2 Sr and 6 Pu. Through its 8 O, Sr shares faces with 1 Na and 1 Pu, edges with 2 Na, 4 Sr and 2 Pu, and corners with 1 Na, 6 Sr and 1 Pu. Through its 6 O, Pu shares faces with 2 Sr, edges with 4 Sr, and corners with 6 Na and 2 Sr.", "The SrO₂ in the mixture lies 9 meV per atom below a measured form, which is in space group I4/mmm (COD 1010114).", "The relaxed crystal is itself among the listed phases, one from Alexandria.", "The magnetic order is undecided, since the lowest states are too close to rank with confidence.", "The gap depends on the order: in r²SCAN+U and on the same k-points, another state, with opposed spins and no net moment, has a gap that is 0.09 eV wider.", "Occupations of the f shells' natural orbitals, out of 1 for each spin, with U = 1 eV on Pu: Pu, majority 0.99, 0.52 × 2, 0.51, 0.22 × 2, 0.21 and minority 0.37 × 2, 0.36, 0.20 × 2, 0.19, 0.00. These 5f orbitals are found without spin–orbit coupling, which would mix them, so the real states are combinations of them.", "The electrons with a U may settle in several states, and this is the lowest that a search found in this cell.", "The band gap runs from the top of the valence bands at the zone-boundary point k = (0.5, 0, 0) in the minority spin to the bottom of the conduction bands at Γ in the other. The least direct gap within one spin lies at the zone-boundary point k = (0.5, 0, 0). Here k is in the reciprocal axes of the conventional cell."]}, "run_times": {"relaxation_and_ground_state": ["The learned potential PET-OMat, first guess at the structure, which DFT may not use (20 atoms): 11 s on 4 vCPUs (AMD EPYC).", "r²SCAN+U single point, 10 runs (20 atoms): from 19 s (24 k-points, light settings) to 2.5 min (36 k-points, spin-polarised) on 4 vCPUs (Intel Xeon), summing to 9.8 min.", "r²SCAN+U single point, 11 runs (spin-polarised): from 10 s (40 atoms, 12 k-points, light settings) to 2.8 min (40 atoms, 80 k-points) on 16 vCPUs, summing to 9.3 min.", "r²SCAN+U search for the lowest filling of the orbitals, 2 runs (20 atoms, 8 k-points, spin-polarised, light settings): 40 s to 2.7 min each on 4 vCPUs (Intel Xeon).", "r²SCAN+U relaxation (20 atoms, 36 k-points, spin-polarised, 9 steps): 2.9 min on 16 vCPUs (Intel Xeon).", "r²SCAN+U single point with band energies, 4 runs (20 atoms, spin-polarised): from 31 s (24 k-points, bands at 14 k-points) to 1.7 min (160 k-points, bands at 22 k-points) on 16 vCPUs (Intel Xeon), summing to 5.0 min.", "r²SCAN+U+SOC single point with band energies, 2 runs (20 atoms, 24 k-points): 2.1 min (bands at 14 k-points) and 14 min (with a search for the band edges over many further k-points) on 16 vCPUs (Intel Xeon).", "Together these used 9.7 vCPU-hours."]}}